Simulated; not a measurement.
{"formula": "BaZr(PO4)2", "space_group": "P-3", "property": "refractive index and optical absorption", "method": {"name": "r²SCAN by independent particles, moved to HSE06's gap, without excitons, local fields, phonons or spin–orbit coupling", "program": "dft", "known_error": "In our tests on 54 crystals with direct gaps over 1.2 eV, it missed the refractive index measured below the gap by 3% on average, while Abbe numbers were about a quarter too high, and absorption near the edge was often only half the measured."}, "notes": ["The onsets share the error of HSE06's gap. In our tests on 19 crystals other than halides to which it gave over 6 eV, HSE06 missed the measured gap, mostly an edge of absorption, by 0.65 eV on average, and was usually too narrow.", "The remaining notes are on the crystal's structure and ground state.", "The gap in r²SCAN is typically 20 to 30% too narrow, by our tests."], "structure": {"cell": {"a": 5.143, "c": 7.669}, "sites": [["Ba", "1a", 0, 0, 0], ["Zr", "1b", 0, 0, 0.5], ["P", "2d", "1/3", "2/3", 0.2605], ["O", "2d", "1/3", "2/3", 0.064], ["O", "6g", 0.1028, 0.3532, 0.3313]], "relaxed_in": "r²SCAN", "starting_structure": "a calculated one from the Alexandria database"}, "values": {"refractive_index_at_long_wavelengths": 1.69, "electronic_permittivity": 2.87, "refractive_index_at_589_nm": 1.71, "refractive_index_at_589_nm_by_polarisation": {"across c": 1.7, "along c": 1.73}, "birefringence_at_long_wavelengths": 0.028, "birefringence_at_589_nm": 0.029, "abbe_number": 52, "onset_of_direct_absorption_at_1_per_μm_eV": 6.28, "onset_above_band_gap_eV": 0.03, "onset_of_direct_absorption_at_10_per_μm_eV": 6.37, "direct_absorption_at_589_nm_per_μm": 0, "efficiency_of_an_ideal_solar_cell_0.5_μm_thick_by_direct_absorption_percent": 0.0}, "ground_state": {"method": "r²SCAN", "program": "dft", "energy_above_hull_meV_per_atom": 0, "magnetic_order": "none"}, "notes_on_the_results": {"notes": ["Every transition is moved up by 1.17 eV, which makes the least direct gap 6.28 eV, as in HSE06. The band gap in HSE06 is 6.25 eV, and without phonons nothing is absorbed between the two.", "The transition across r²SCAN's least direct gap, at Γ, is allowed: its Kane energy 2|p|²/m is 1.58 eV, as a mean over polarisations (2.4 across c and 0.00 along c). That is summed over the 2 transitions within about 0.03 eV of the lowest.", "The polarisations' onsets lie close together: their spread, from where one reaches 1 per μm to where all do, is 0.07 eV.", "Up to 13 eV, the mean ε₂, smoothed by 0.1 eV, has peaks of 3.2 at 7.0 eV, 3.0 at 11.0 eV and 3.3 at 12.1 eV."]}, "run_times": {"this_property": ["HSE06 single point with band energies (12 atoms, 36 k-points, bands at 3 k-points): 13 s on 16 vCPUs (AMD EPYC).", "r²SCAN single point with independent-particle optics (12 atoms, 150 k-points, 75-point k-mesh for the optics, 88 bands, k·p interpolation between the k-points): 32 s on 4 vCPUs (AMD EPYC).", "r²SCAN single point with independent-particle optics (12 atoms, 150 k-points, 1 k-point for the optics, 34 empty bands): 15 s on 4 vCPUs (AMD EPYC).", "Together these used 6.6 vCPU-minutes."]}}